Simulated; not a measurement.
{"formula": "Ba3Ti20O40", "space_group": "C2/m", "property": "refractive index and optical absorption", "method": {"name": "r²SCAN+U by independent particles, moved to HSE06's gap, without excitons, local fields, phonons or spin–orbit coupling", "program": "dft", "known_error": "We have no test on magnets, and in our tests on 54 other crystals with direct gaps over 1.2 eV, it missed the refractive index measured below the gap by 3% on average."}, "notes": ["In a magnet one shift for all transitions is crude, and those within an ion's own shell, which colour many such crystals, are missing.", "HSE06 can hold up moments and open a false gap in a compound that is really a metal, as many with one d electron or a mixed valence are.", "The onsets share the error of HSE06's gap. In our tests on seven magnetic oxides of Ti or V, HSE06's gap was 0.9 to 2.2 eV wider than the measured one.", "Coordinates of k are in the reciprocal axes of the conventional cell.", "The remaining notes are on the crystal's structure and ground state.", "r²SCAN+U can choose the wrong magnetic order, or give one to a crystal that really has none.", "A U can give moments to a compound with one d electron that really has none, as it does the metal SrVO₃, and VO₂, whose ions really pair."], "caution": "Some of these results are doubtful; see the notes after them.", "structure": {"cell": {"a": 14.188, "b": 14.857, "c": 9.963, "beta": 133.18}, "sites": [["Ba", "2a", 0, 0, 0], ["Ba", "4g", 0, 0.3632, 0], ["Ti", "4i", 0.1529, 0, 0.4926], ["Ti", "4i", 0.3449, 0, 0.1854], ["Ti", "8j", 0.139, 0.2027, 0.4613], ["Ti", "8j", 0.1444, 0.4036, 0.4761], ["Ti", "8j", 0.1618, 0.0963, 0.816], ["Ti", "8j", 0.1732, 0.3014, 0.8198], ["O", "4i", 0.0332, 0, 0.7202], ["O", "4i", 0.3004, 0, 0.9467], ["O", "4i", 0.347, 0, 0.3825], ["O", "4i", 0.3434, 0, 0.6556], ["O", "8j", 0.0383, 0.3921, 0.7251], ["O", "8j", 0.0412, 0.2012, 0.7169], ["O", "8j", 0.1533, 0.2981, 0.6112], ["O", "8j", 0.1539, 0.1007, 0.6132], ["O", "8j", 0.1607, 0.2975, 0.3559], ["O", "8j", 0.1625, 0.098, 0.363], ["O", "8j", 0.2078, 0.2995, 0.057], ["O", "8j", 0.204, 0.101, 0.0527]], "relaxed_in": "r²SCAN+U (U = 1.4 eV on Ti)", "starting_structure": "a calculated one from the Materials Project"}, "values": {"refractive_index_at_long_wavelengths": 2.49, "electronic_permittivity": 6.29, "refractive_index_at_589_nm": 1.63, "refractive_index_at_589_nm_by_polarisation": {"along b": 0.51, "at 57° from a": 2.18, "at 14° from c": 2.19}, "birefringence_at_long_wavelengths": 0.751, "birefringence_at_589_nm": 1.685, "abbe_number": null, "onset_of_direct_absorption_at_1_per_μm_eV": 1.32, "onset_above_band_gap_eV": 0.02, "onset_of_direct_absorption_at_10_per_μm_eV": 1.46, "direct_absorption_at_589_nm_per_μm": 8.8, "efficiency_of_an_ideal_solar_cell_0.5_μm_thick_by_direct_absorption_percent": 31.4}, "ground_state": {"method": "r²SCAN+U", "program": "dft", "energy_above_hull_meV_per_atom": 0, "magnetic_order": "ferrimagnetic", "kind_of_order_is_decided_in_this_method": false}, "notes_on_the_results": {"notes": ["Every transition is moved up by 0.59 eV, which makes the least direct gap 1.32 eV, as in HSE06. The band gap in HSE06 is 1.29 eV, and without phonons nothing is absorbed between the two.", "The transition across r²SCAN+U's least direct gap, at a point near k = (0.25, 0.25, −0.43), is weak: its Kane energy 2|p|²/m is 0.02 eV, as a mean over polarisations. No transition at that point up to 3.0 eV higher has a mean Kane energy of 1 eV.", "Some polarisation reaches 1 per μm at 1.32 eV, and at 1.46 eV all of them do, a spread of 0.14 eV. The first polarisation lies along b and the last at 13° from c, 90° apart.", "Up to 8 eV, the mean ε₂, smoothed, has peaks of 7.1 at 1.6 eV and 6.8 at 5.3 eV.", "Light of 589 nm lies above the direct gap, so the index there is the real part of a complex one, which we haven't tested and which can change fast with the wavelength. The mean index rises by 0.0243 from 656 to 486 nm, for an Abbe number of 26.1, which doesn't count, since the crystal absorbs at or near those wavelengths.", "The mean indices, the absorption, its onsets and the efficiency are from n and k averaged over the three principal polarisations, whose permittivities are the eigenvalues of the complex tensor. The electronic permittivity is the mean of those eigenvalues in the static limit, and so needn't be the mean index squared. At 589 nm the three polarisations have indices of 0.51, 2.18 and 2.19, and coefficients 4πk/λ of 20, 4.7 and 1.9 per μm. The onsets that are given for single polarisations are for linear ones, which needn't be these. Where the polarisations differ much, a real film or powder can be far from their mean, depending on its grains' size and orientation. Strong transitions at lower photon energies push at least one polarisation's ε₁ near or below zero there. Local fields and those transitions' lifetimes would move and weaken that resonance, so the values at this wavelength are only rough.", "Sunlight (AM1.5G) offers 36.0 mA/cm² above the band gap of 1.29 eV, of which a film 500 nm thick on a mirror, with no reflection at its front, absorbs 34.2. With only the radiative loss of a perfect absorber with that gap, a film's efficiency would be 31.4%.", "The remaining notes are on the crystal's structure and ground state.", "The magnetic order is undecided, since the lowest states are too close to rank with confidence."]}, "run_times": {"this_property": ["HSE06 single point with band energies (63 atoms, 2×2×2 k-mesh, bands at 2 k-points, spin-polarised): 1.9 min on 32 vCPUs (AMD EPYC).", "r²SCAN+U single point with independent-particle optics (63 atoms, 60 k-points, 286 empty bands, spin-polarised): 56 min on 32 vCPUs (AMD EPYC).", "r²SCAN+U single point with independent-particle optics (63 atoms, 60 k-points, 1 k-point for the optics, 193 empty bands, spin-polarised): 6.6 min on 16 vCPUs (AMD EPYC).", "Together these used 32 vCPU-hours."]}}